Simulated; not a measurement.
{"formula": "TiAuGa", "space_group": "F-43m", "property": "orbital make-up of the electronic states", "method": {"name": "r²SCAN, with Löwdin's projections of the states", "program": "our DFT code", "known_error": "In our tests on 61 crystals, our DFT code and VASP agreed within 0.05 eV on a centre and 1 point on a share nine times in ten, but another choice of orbitals often changes a share by 10 to 60% of itself, and typically moves a centre by 0.1 eV, or by 0.3 for an early metal's d and 0.7 for a metal's p."}, "notes": ["Our DFT code projects the states on free atoms' orbitals, made orthogonal by Löwdin's method, and our own script averages over energy, so counts and shares are approximate.", "A shell's centre is the mean energy of the middle 80% of its filled states, over all its element's atoms, and its marks are the means around their 10% and 90% points. Its count includes its share of the bonds, so a formally empty shell has one too.", "Energies are from the valence-band top, and states are counted down to −12 eV, or −17 for Ti 3d, Ga 4s and Ga 4p. A shell may have gaps between its marks, so its centre is a mean and needn't be a level. Weight in a distant band can pull a mark far out, and the centre too.", "The shares of the highest filled and the lowest empty state are means over any states that are degenerate with them. Those within 0.3 eV can differ, since a flatter band nearby can outweigh that state.", "The rest of the states lies in shells that aren't named, such as most elements' outer s, or in no orbital, as between the atoms. Most metals' empty p shells aren't projected on, so their neighbours' counts and shares take in part of that weight.", "These states are calculated without spin–orbit coupling, which would split Au 5d.", "The remaining notes are on the crystal's structure and ground state.", "In an intermetallic compound, boride, carbide or silicide of a transition metal, the gap in r²SCAN can be too wide as well as too narrow.", "With spin–orbit coupling a gap in r²SCAN is usually too narrow, so it needn't be nearer the real one than the gap without."], "caution": "The crystal's structure or ground state is in some doubt; see the notes after the results.", "structure": {"cell": {"a": 6.049}, "sites": [["Ti", "4a", 0, 0, 0], ["Au", "4c", 0.25, 0.25, 0.25], ["Ga", "4b", 0.5, 0.5, 0.5]], "relaxed_in": "r²SCAN", "starting_structure": "a calculated one from the Alexandria database"}, "values": {"filled_shells": {"Ti 3d": {"electrons_per_atom": 2.8, "centre_eV": -1.53, "lower_mark_eV": -5.7, "upper_mark_eV": -0.2}, "Au 5d": {"electrons_per_atom": 9.4, "centre_eV": -5.59, "lower_mark_eV": -6.4, "upper_mark_eV": -4.8}, "Ga 4s": {"electrons_per_atom": 1.3, "centre_eV": -6.29, "lower_mark_eV": -8.5, "upper_mark_eV": -2.5}, "Ga 4p": {"electrons_per_atom": 2.7, "centre_eV": -2.38, "lower_mark_eV": -6.2, "upper_mark_eV": -0.4}}, "shares_within_0.3_eV_of_the_valence_band_top_percent": {"Ti 3d": 78, "Ga 4p": 14, "Au 5d": 1, "the rest": 6}, "shares_within_0.3_eV_of_the_conduction_band_bottom_percent": {"Ti 3d": 69, "Ga 4p": 18, "Au 5d": 11, "the rest": 2}, "shares_of_the_highest_filled_state_percent": {"Ti 3d": 90, "Ga 4p": 2, "Au 5d": 1, "the rest": 7}, "shares_of_the_lowest_empty_state_percent": {"Ti 3d": 65, "Ga 4p": 22, "Au 5d": 13, "the rest": 1}}, "ground_state": {"method": "r²SCAN", "program": "our DFT code", "energy_above_hull_meV_per_atom": 17, "magnetic_order": "none"}, "notes_on_the_results": {"notes": ["The remaining notes are on the crystal's structure and ground state.", "The crystal lies 17 meV per atom above another structure of this formula, one from our own calculations in space group P6_3mc."]}, "run_times": {"this_property": ["Our DFT code, r²SCAN single point with density of states (3 atoms, 9×9×9 k-mesh, 16×16×16 k-mesh for the density of states): 10 s on 4 vCPUs (AMD EPYC)."]}}